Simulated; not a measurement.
{"formula": "La4RuIr", "space_group": "Cmmm", "property": "relaxed structure and formation energy", "method": {"name": "r²SCAN", "program": "our DFT code", "known_error": "On alloys and other crystals with few anions or none in our tests, it missed measured formation enthalpies by 0.05 eV per atom and volumes by 1.5% on average. Its competing phases and elements may have used any of our builds. Put on one zero, their energies agreed within 0.13 meV per atom in nine of ten, but about one magnetic run in fifty ended in another state."}, "notes": ["A learned potential took the relaxation's first steps, and DFT finished it. No distortion of lower symmetry was looked for, except any that an order of spins or orbitals brings, so the crystal may be unstable against one.", "The values with spin–orbit coupling rest on a further run, with no atom moved. All the others leave it out. In our tests on six compounds, our DFT code and VASP differed by 0.01 eV per atom on average in the coupling's effect on the formation energy.", "The hull is built from a list of measured and predicted phases of these elements, in the same method. Most of those were relaxed by a learned potential and then loosely by DFT, which in a few left the potential's cell as it was.", "In our tests the cohesive energies of 22 transition metals missed by 0.4 eV per atom on average, and a compound carries its elements' errors in proportion.", "The states at the Fermi level are averaged over about 0.1 eV.", "A label such as La1 counts that element's sites, in the structure's order.", "The formation energy is relative to double hcp La, hcp Ru and fcc Ir.", "Our list of phases has no other structure of this formula, so none was compared."], "values": {"formation_energy_eV_per_atom": -0.484, "energy_above_hull_meV_per_atom": 18, "cohesive_energy_eV_per_atom": 5.34, "band_gap_eV": 0.0, "states_at_fermi_level_per_eV_per_atom": 0.65, "unenhanced_sommerfeld_coefficient_mJ_per_K2_per_mol_of_atoms": 1.54, "density_g_per_cm3": 7.14, "volume_Å3_per_atom": 32.89, "magnetic_order": "none", "formation_energy_with_spin_orbit_eV_per_atom": -0.467, "band_gap_with_spin_orbit_eV": 0.0, "states_at_fermi_level_with_spin_orbit_per_eV_per_atom": 0.66, "dimensions_of_bonding": 3, "is_polar": false, "nearest_neighbours_Å": {"La–Ru": 2.86, "La–Ir": 2.88}, "neighbours": {"La1": "1 Ru at 2.87 Å, 2 Ir at 2.88 Å and 1 La at 3.80 Å", "La2": "2 Ru at 2.86 Å, 1 Ir at 2.93 Å and 1 La at 3.74 Å", "Ru": "6 La (4 at 2.86 and 2 at 2.87 Å) [octahedron, angles 82 to 98°]", "Ir": "6 La (4 at 2.88 and 2 at 2.93 Å) [octahedron, angles 83 to 97°]"}, "lowest_mixture_of_other_formulas": [{"formula": "La2Ir", "space_group": "Pnma", "share_of_atoms": 0.5, "formation_energy_eV_per_atom": -0.685, "structure_is_from": "Alexandria"}, {"formula": "La2Ru", "space_group": "Pnma", "share_of_atoms": 0.5, "formation_energy_eV_per_atom": -0.319, "structure_is_from": "OQMD"}], "energy_above_that_mixture_meV_per_atom": 18}, "structure": {"cell": {"a": 9.534, "b": 9.586, "c": 4.319}, "sites": [["La", "4g", 0.3005, 0, 0], ["La", "4j", 0, 0.1948, 0.5], ["Ru", "2a", 0, 0, 0], ["Ir", "2c", 0.5, 0, 0.5]], "relaxed_in": "r²SCAN", "before_relaxation": {"source": "a calculated one from the Alexandria database", "space_group": "Cmmm", "cell": {"a": 9.557, "b": 9.593, "c": 4.323}, "sites": [["La", "4g", 0.2996, 0, 0], ["La", "4j", 0, 0.196, 0.5], ["Ru", "2a", 0, 0, 0], ["Ir", "2c", 0.5, 0, 0.5]]}}, "notes_on_the_results": {"notes": ["The relaxed crystal is itself among the listed phases, one from Alexandria.", "No lower state came from starting with parallel spins."]}, "run_times": {"relaxation_and_ground_state": ["The learned potential PET-MAD, first guess at the structure, which DFT may not use (6 atoms): 16 s on 4 vCPUs (AMD EPYC).", "Our DFT code, r²SCAN single point, 5 runs (6 atoms): from 9 s (168 k-points, light settings) to 20 s (448 k-points) on 4 vCPUs (AMD EPYC), summing to 79 s.", "Our DFT code, r²SCAN relaxation (6 atoms, 192 k-points, 6 steps): 23 s on 4 vCPUs (AMD EPYC).", "Our DFT code, r²SCAN single point with band energies (6 atoms, 216 k-points, bands at 185 k-points): 10 s on 16 vCPUs (AMD EPYC).", "Our DFT code, r²SCAN single point with density of states (6 atoms, 108 k-points, 864-point k-mesh for the density of states): 17 s on 4 vCPUs (AMD EPYC).", "Our DFT code, r²SCAN+SOC single point with density of states (6 atoms, 108 k-points, 864-point k-mesh for the density of states): 27 s on 16 vCPUs (AMD EPYC).", "Together these used 19 vCPU-minutes."]}}